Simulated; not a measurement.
{"formula": "Sr2YbTaO6", "space_group": "P2_1/c", "property": "lattice thermal conductivity", "of": {"temperature_K": 600}, "method": {"name": "the phonons' Boltzmann equation with three-phonon, four-phonon and isotope scattering but none by spins, and wave-like tunnelling between branches, on forces from r²SCAN", "program": "The DFT code, phono3py 4.13 and FourPhonon 1.3, with our own scripts for the force constants", "known_error": "In our test of r²SCAN near 300 K on 7 crystals with such strongly damped phonons, it was typically a factor of 1.4 from the measured value, and mostly too low. None of those was a metal or a magnet, or held hydrogen."}, "notes": ["The crystal is taken as perfectly ordered, and any mixing of its elements on one kind of site, as in a solid solution, would usually lower the conductivity, and greatly if their masses differ widely.", "The conductivity is a mean over directions, for the perfect lattice as it is at 0 K, whether or not that survives to this temperature.", "The force constants were fitted to the forces in 36 randomly displaced supercells, with Born charges found by perturbation theory with PBEsol+U, on the crystal as relaxed in that, with a U of 5.4 eV on Yb.", "The strongest bonds set the cubic forces' share, which says little of a loosely held atom.", "The carriers' medians are weighted by the heat that each mode carries, and that of the free path needn't be the product of the other two. These medians follow whichever modes still carry the heat, so more scattering can raise them.", "Branches are counted from the lowest at each wavevector.", "The phonons' mesh has 405 wavevectors, and a listed mode's share of the heat is that of all its equivalent wavevectors together. The modes nearest Γ also stand for the longer waves that the mesh misses, so their shares, and those of the lowest frequencies, depend on the mesh.", "Tunnelling between branches is in the conductivity, and is left out of the shares of the heat and of the medians.", "The heat capacity and the diffusivity too are the vibrations' alone.", "Wavevectors q are in the reciprocal axes of the conventional cell.", "The values leave out spin–orbit coupling.", "The remaining notes are on the crystal's structure and ground state.", "r²SCAN binds trivalent Yb too weakly, by about 0.6 eV for each Yb atom beyond its usual error, and divalent YbCl₂ by 0.4, in our tests against measurement. It also puts Yb's filled 4f levels too high, which narrows the gap of a compound of divalent Yb or closes it.", "Beside the open 4f shell of trivalent Ce, Eu or Yb, the gap in r²SCAN usually opens at the 4f levels, and was 4 to 8 times too narrow in our tests on five oxides.", "With spin–orbit coupling a gap in r²SCAN is usually too narrow, so it needn't be nearer the real one than the gap without.", "r²SCAN can choose the wrong magnetic order, or give one to a crystal that really has none."], "caution": "Some of these results are doubtful; see the notes after them.", "structure": {"cell": {"a": 5.789, "b": 5.831, "c": 10.049, "beta": 125.38}, "sites": [["Sr", "4e", 0.2427, 0.0326, 0.7499], ["Yb", "2a", 0, 0, 0], ["Ta", "2d", 0.5, 0, 0.5], ["O", "4e", 0.1897, 0.2025, 0.4618], ["O", "4e", 0.258, 0.7266, 0.4575], ["O", "4e", 0.3393, 0.0215, 0.2633]], "relaxed_in": "r²SCAN", "starting_structure": "a calculated one from the Materials Project"}, "values": {"conductivity_W_per_m_K": 2.0, "conductivity_by_axis_W_per_m_K": {"a": 2.0, "b": 2.0, "c": 2.1}, "principal_conductivities_W_per_m_K": [2.0, 2.0, 2.1], "isotopically_pure_conductivity_W_per_m_K": 2.0, "conductivity_in_100_nm_grains_W_per_m_K": 1.8, "conductivity_by_axis_within_one_100_nm_grain_W_per_m_K": {"a": 1.8, "b": 1.8, "c": 1.8}, "frequency_below_which_heat_is_carried_in_100_nm_grains_cm-1": {"50%": 60, "90%": 227}, "percent_of_heat_by_the_lowest_three_branches_in_100_nm_grains": 61, "lattice_thermal_diffusivity_mm2_per_s": 0.72, "isochoric_heat_capacity_MJ_per_m3_K": 2.83, "heat_carriers": {"median_free_path_nm": 12, "median_speed_km_per_s": 2.7, "median_lifetime_ps": 4.5, "percent_of_heat_capacity_that_carries_half_the_heat": 0.5}, "frequency_below_which_heat_is_carried_cm-1": {"50%": 56, "90%": 175}, "percent_of_heat_by_frequency_cm-1": {"0 to 50": 45, "50 to 100": 29, "100 to 150": 14, "150 to 200": 4, "200 to 250": 1, "250 to 300": 1, "300 to 350": 2, "over 350": 4}, "percent_of_heat_by_branch": {"1": 23, "2": 20, "3": 26, "4": 2, "5": 2, "6": 1, "7 to 60": 28}, "modes_that_carry_the_most_heat": [{"branch": 3, "at": "q = (0, 1/9, 0)", "equivalent_wavevectors": 2, "frequency_cm-1": 36, "speed_km_per_s": 5.4, "lifetime_ps": 14, "percent_of_heat": 3.5}, {"branch": 3, "at": "q = (1/9, 0, −1/45)", "equivalent_wavevectors": 2, "frequency_cm-1": 42, "speed_km_per_s": 5.6, "lifetime_ps": 11, "percent_of_heat": 3.5}, {"branch": 3, "at": "q = (1/9, 0, −2/9)", "equivalent_wavevectors": 2, "frequency_cm-1": 44, "speed_km_per_s": 5.4, "lifetime_ps": 12, "percent_of_heat": 3.5}, {"branch": 3, "at": "q = (1/9, 1/9, −1/45)", "equivalent_wavevectors": 4, "frequency_cm-1": 55, "speed_km_per_s": 5.4, "lifetime_ps": 6.2, "percent_of_heat": 3.0}, {"branch": 3, "at": "q = (0, 1/9, 1/5)", "equivalent_wavevectors": 4, "frequency_cm-1": 59, "speed_km_per_s": 5.5, "lifetime_ps": 5.9, "percent_of_heat": 3.0}, {"branch": 3, "at": "q = (1/9, 1/9, −2/9)", "equivalent_wavevectors": 4, "frequency_cm-1": 59, "speed_km_per_s": 5.5, "lifetime_ps": 5.1, "percent_of_heat": 2.5}, {"branch": 3, "at": "q = (0, 0, 1/5)", "equivalent_wavevectors": 2, "frequency_cm-1": 48, "speed_km_per_s": 5.7, "lifetime_ps": 6.5, "percent_of_heat": 2.2}, {"branch": 1, "at": "q = (1/9, 1/9, −1/45)", "equivalent_wavevectors": 4, "frequency_cm-1": 28, "speed_km_per_s": 2.8, "lifetime_ps": 16, "percent_of_heat": 2.0}], "heat_capacity_weighted_anharmonic_linewidth_percent_of_frequency": 6.7, "cubic_forces_at_classical_thermal_displacements_percent_of_harmonic": 22, "four_phonon_percent_of_heat_carrying_phonons_scattering": 14, "tunnelling_percent_of_conductivity": 32}, "ground_state": {"method": "r²SCAN", "program": "dft", "energy_above_hull_meV_per_atom": 0, "magnetic_order": "antiferromagnetic", "kind_of_order_is_decided_in_this_method": false}, "notes_on_the_results": {"notes": ["The direction of the lowest principal value lies 16° from the normal to b and c.", "The forces are those of the antiferromagnetic state that was calculated, at 0 K. Its spins then have less symmetry than the crystal, so the fit averages the force constants over their domains, and misses the harmonic forces by 0.4%. Heat that the spins carry is left out, and so is their scattering of phonons. That scattering would lower the lattice's part, above all where the spins are disordered. In our test at 300 K, MnF₂, MnO and MnTe, and NiO and Fe₂O₃ with a U, came out at 0.7 to 1.4 times their measured conductivities, but Cr₂O₃ at 3.4 times.", "The conductivity would be 12% higher without four-phonon scattering, and unchanged in the relaxation-time approximation.", "Our own correction for the longest sound waves, which phono3py's mesh samples poorly, gives 11% of the conductivity.", "The grains' walls are taken to scatter every phonon. The conductivity in grains includes 0.65 W/(m K) of tunnelling, which was calculated again with the walls' scattering added to the modes' widths. The values by axis within one grain include tunnelling.", "Tunnelling isn't calculated again for the mean values without four-phonon scattering and with one isotope of each element, but is held at 0.65 W/(m K).", "By the fitted force constants, the lowest optical mode at Γ is 83 cm⁻¹, with 31% of its kinetic energy on Ta, 28% on Yb, 27% on Sr and 14% on O; and the lowest mode of the waves that double the cell, at q = (0, 0, 1/2), is 57 cm⁻¹, with 32% of its kinetic energy on Yb, 27% on Ta, 27% on Sr and 14% on O. A mode can be low because its atoms are heavy, so these shares needn't show which atom is held most loosely.", "At 600 K its phonons are strongly damped. Heat then also shifts their frequencies, which is left out, and can change the value by a third or more.", "The fitted force constants give no imaginary phonon.", "Its harmonic spectrum, by frozen waves, isn't settled, since shifts of the atoms by about 0.003 Å changed the energy or the moments by more than harmonic forces allow. So its stability isn't known, and the same may have spoilt the numbers here.", "The remaining notes are on the crystal's structure and ground state.", "Learned potentials relaxed some other structures of this formula and put them higher, and DFT didn't calculate them, so one may still be lower.", "The magnetic order is undecided, since the states that were compared may fill their orbitals differently.", "The ground state's band edges weren't searched for again with spin–orbit coupling, so its gap with that may be too wide."]}, "run_times": {"this_property": ["Drawing of randomly displaced supercells: 3 s on 4 vCPUs (Intel Xeon).", "r²SCAN single point, 40 runs (spin-polarised): from 1.7 min (160 atoms, 4 k-points) to 13 min (200 atoms, 6 k-points) on 16 vCPUs, summing to 3.1 h.", "PBEsol+U single point, with its SCF unconverged (40 atoms, 18 k-points, spin-polarised): 7.2 min on 4 vCPUs (AMD EPYC).", "PBEsol+U single point, 2 runs (40 atoms, spin-polarised): 2.5 min (80 k-points) and 3.1 min (18 k-points) on 16 vCPUs (AMD EPYC).", "PBEsol+U single point (40 atoms, 18 k-points, spin-polarised): 87 s on 4 vCPUs (AMD EPYC).", "PBEsol+U search for the lowest filling of the orbitals (40 atoms, 4 k-points, spin-polarised, light settings): 6.8 min on 4 vCPUs (AMD EPYC).", "PBEsol+U relaxation (40 atoms, 18 k-points, spin-polarised, 6 steps): 2.8 min on 16 vCPUs (AMD EPYC).", "PBEsol+U single point with band energies, 2 runs (40 atoms, 80 k-points, spin-polarised): 2.9 min (bands at 53 k-points) and 3.8 min (bands at 57 k-points) on 16 vCPUs (AMD EPYC).", "PBEsol+U DFPT permittivity and Born charges with their ground state (40 atoms, 32 k-points, 128-point k-mesh for the field's response in a reduced basis, spin-polarised): 13 min on 32 vCPUs (AMD EPYC).", "phono3py and FourPhonon, phonon Boltzmann transport with three-phonon scattering and randomly sampled four-phonon processes, after a fit of force constants to given forces (20 atoms, 405 three-phonon q-points): 6.2 min on 16 vCPUs (AMD EPYC).", "Together these used 63 vCPU-hours."]}}